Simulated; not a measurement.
{"formula": "AgCrO4", "space_group": "P2_1/c", "property": "magnetic ordering temperature, exchange couplings and magnons", "method": {"name": "r²SCAN linear response, with a classical Monte Carlo", "program": "The DFT code and UppASD 6.0.2", "known_error": "Our tests had too few crystals with such spins to give its error."}, "notes": ["These values belong to the calculated collinear order, which may well not be the real one, and another order would have others.", "The spins are turned slightly, with all the electrons free to relax, and the energy is mapped on E = −Σ J e·e over pairs of unit vectors, so a positive J favours parallel spins.", "The response is on a k-mesh of 90 points, with 252 empty bands and a smearing of 0.05 eV.", "The model leaves out anisotropy, which can hold a collinear order against a small gain.", "The Curie–Weiss temperature is much rougher than an ordering temperature, and can have the wrong sign where couplings compete.", "A coupling's neighbours are the number of such pairs that an atom of its first site has, on average.", "With the same couplings, quantum spins S would have mean-field and Curie–Weiss temperatures (S + 1)/S times as large as these classical ones.", "The remaining notes are on the crystal's structure and ground state.", "Without a U, the gap in r²SCAN+rVV10 of a compound with moments on an open d shell can be several times too narrow.", "r²SCAN+rVV10 can choose the wrong magnetic order, or give one to a crystal that really has none."], "caution": "Some of these results are doubtful; see the notes after them.", "values": {"neel_temperature_K": null, "mean_field_temperature_K": null, "curie_weiss_temperature_K": -205, "model_keeps_the_order": false, "magnon_bandwidth_meV": null, "mean_spins_with_what_they_induce_μB": {"Ag": 0.63}, "chief_couplings": [{"pair": "Ag–Ag", "distance_Å": 3.39, "neighbours": 1, "spins": "opposed", "J_meV": -30.5}, {"pair": "Ag–Ag", "distance_Å": 3.8, "neighbours": 1, "spins": "opposed", "J_meV": 1.1}, {"pair": "Ag–Ag", "distance_Å": 4.27, "neighbours": 2, "spins": "opposed", "J_meV": -4.5}, {"pair": "Ag–Ag", "distance_Å": 5.32, "neighbours": 1, "spins": "opposed", "J_meV": -6.4}, {"pair": "Ag–Ag", "distance_Å": 5.48, "neighbours": 2, "spins": "parallel", "J_meV": -1.2}, {"pair": "Ag–Ag", "distance_Å": 5.69, "neighbours": 2, "spins": "parallel", "J_meV": -1.3}, {"pair": "Ag–Ag", "distance_Å": 5.69, "neighbours": 1, "spins": "opposed", "J_meV": -0.1}, {"pair": "Ag–Ag", "distance_Å": 6.16, "neighbours": 2, "spins": "parallel", "J_meV": -2.1}]}, "structure": {"cell": {"a": 5.48, "b": 8.19, "c": 8.55, "beta": 124.51}, "sites": [["Ag", "4e", 0.0814, -0.0203, 0.3371], ["Cr", "4e", 0.3762, 0.1945, 0.1444], ["O", "4e", 0.2117, 0.0687, 0.9679], ["O", "4e", 0.1853, 0.1259, 0.5861], ["O", "4e", 0.3944, 0.1149, 0.3293], ["O", "4e", 0.2927, 0.7307, 0.2964]], "relaxed_in": "r²SCAN+rVV10", "starting_structure": "a calculated one from the Alexandria database"}, "ground_state": {"method": "r²SCAN+rVV10", "program": "dft", "energy_above_hull_meV_per_atom": 66, "magnetic_order": "antiferromagnetic"}, "notes_on_the_results": {"notes": ["In this calculation it is an insulator, with a gap of 0.26 eV. That is judged on a k-mesh, between whose points so narrow a gap may close. Divalent silver is like divalent copper, for which KCuF₃ came out over four times too warm, and it has hardly been tested here.", "All of one atom's couplings add up to: Ag +38.9 meV. In such a sum each counts as positive where it favours this order. The model fades them out between 7 and 14 Å, and each sum is of the faded ones, though the chief couplings are given whole. In the model, parallel spins lie 46 meV per spin above this order, with the structure held.", "Cooled in UppASD, the model ends in another collinear order, 2.5 meV per spin below this order. That gain is 11.5% of the cooled state's energy. In that state the Ag–Ag pairs at 3.80 Å that are opposed in this order have a mean cosine of +1.00, and the Ag–Ag pairs at 5.48 Å that are parallel in this order have a mean cosine of −1.00.", "In a classical Monte Carlo (UppASD) the cooled state orders at 61 K, against 170 K in mean field. Since that state isn't the collinear order that was calculated, neither of its temperatures is given as a value.", "The remaining notes are on the crystal's structure and ground state.", "The crystal's relaxation moved far from the starting structure.", "The crystal's strongest bonds, judged by their lengths, formed layers before its relaxation, and now form a three-dimensional network.", "Another structure of this formula, one from the Materials Project in space group Cmcm, lies 6 meV per atom below the crystal."]}, "run_times": {"this_property": ["r²SCAN single point (24 atoms, 48 k-points, spin-polarised, light settings): 15 s on 16 vCPUs (AMD EPYC).", "r²SCAN single point with exchange couplings (24 atoms, 90 k-points, spin-polarised): 23 min on 16 vCPUs (Intel Xeon).", "UppASD, classical Heisenberg Monte Carlo temperature scan with the model's ground state (4 spins and 292 couplings per cell, supercells of some thousands of spins): 36 s on 16 vCPUs (Intel Xeon).", "Together these used 6.3 vCPU-hours."]}}